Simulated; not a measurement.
{"formula": "RbPuTe2", "space_group": "P6_3/mmc", "property": "relaxed structure and formation energy", "method": {"name": "r²SCAN+rVV10", "program": "dft", "known_error": "On compounds of Pa to Cm in our tests, with or without rVV10, it missed over 50 measured formation enthalpies by 0.07 to 0.08 eV per atom and 147 volumes by 2.2% on average."}, "notes": ["A learned potential took the relaxation's first steps, and DFT finished it. No distortion of lower symmetry was looked for, except any that an order of spins or orbitals brings, so the crystal may be unstable against one.", "The values with spin–orbit coupling rest on a further run, with no atom moved and the spins started along c. All the others leave it out. With Pa to Cm we haven't tested the coupling's effect on the formation energy against measurement, and it can differ much between functionals and between programs.", "The hull is built from a list of measured and predicted phases of these elements, in the same method. Most of those were relaxed by a learned potential and then loosely by DFT, which in a few left the potential's cell as it was.", "In our tests the cohesive energies of Th to Cm missed by up to 1 eV per atom.", "The density takes Pu's mass number as 244.", "The formation energy is relative to bcc Rb, distorted δ-Pu (not its usual form, antiferromagnetic in r²SCAN+rVV10, unlike the real metal) and trigonal Te.", "A partly filled 5f shell has several states in r²SCAN, and a calculation can end in one that is up to 0.1 eV per atom above the lowest, with another gap and another ranking of the magnetic orders.", "The moments on plutonium are the spins alone, without the orbital moment, which opposes the spin and is usually as large or larger. The real moments on plutonium, and their order, may be quite different, or they may vanish. With five 5f electrons plutonium's real moment is about 1 μB at most, and with six it is zero, so a larger spin here doesn't mean a larger real moment.", "Plutonium has no stable isotope, so this crystal is radioactive.", "r²SCAN+rVV10 can choose the wrong magnetic order, or give one to a crystal that really has none."], "caution": "Some of these results are doubtful; see the notes after them.", "values": {"formation_energy_eV_per_atom": -1.453, "energy_above_hull_meV_per_atom": 0, "cohesive_energy_eV_per_atom": 3.84, "band_gap_eV": 0.15, "gap_is_direct": false, "least_direct_gap_eV": 0.54, "density_g_per_cm3": 6.29, "volume_Å3_per_atom": 38.6, "magnetic_order": "ferromagnetic", "kind_of_order_is_decided_in_this_method": false, "net_moment_μB_per_formula_unit": 5.0, "formation_energy_with_spin_orbit_eV_per_atom": -1.426, "band_gap_with_spin_orbit_eV": 0.17, "dimensions_of_bonding": 3, "is_polar": false, "nearest_neighbours_Å": {"Pu–Te": 3.16, "Rb–Te": 3.64}, "neighbours": {"Rb": "6 Te at 3.64 Å [RbTe₆ trigonal prism]", "Pu": "6 Te at 3.16 Å [PuTe₆ octahedron, angles 86 to 94°]", "Te": "3 Pu at 3.16 Å and 3 Rb at 3.64 Å"}, "lowest_mixture_of_other_formulas": [{"formula": "RbPu2Te3", "space_group": "P6_3/mmc", "share_of_atoms": 0.75, "formation_energy_eV_per_atom": -1.457, "structure_is_from": "Alexandria"}, {"formula": "Rb2Te2", "space_group": "Pbam", "share_of_atoms": 0.25, "formation_energy_eV_per_atom": -1.033, "structure_is_from": "the Materials Project"}], "energy_above_that_mixture_meV_per_atom": -102}, "structure": {"cell": {"a": 4.609, "c": 16.781}, "sites": [["Rb", "2c", "1/3", "2/3", 0.25], ["Pu", "2a", 0, 0, 0], ["Te", "4f", "1/3", "2/3", 0.6017]], "relaxed_in": "r²SCAN+rVV10", "before_relaxation": {"source": "a calculated one from the Alexandria database", "space_group": "P6_3/mmc", "cell": {"a": 4.597, "c": 17.01}, "sites": [["Rb", "2c", "1/3", "2/3", 0.25], ["Pu", "2a", 0, 0, 0], ["Te", "4f", "1/3", "2/3", 0.5994]]}}, "notes_on_the_results": {"notes": ["Opposed spins lay about as low or lower in the rougher runs, and that order may not have been relaxed in the structure by which parallel spins then gained, so the kind of order isn't decided.", "Through its 6 Te, Pu shares edges with 6 Pu. That count leaves out Rb.", "Another structure of this formula, one built by analogy with a form of RbCeTe₂, in space group R-3m, lies 1 meV per atom below the crystal, which counts as a tie, and has nearly the same volume.", "The gap depends on the magnetic order: on the k-points of the final runs in r²SCAN+rVV10, an order with opposed spins at +8.7 meV per Pu has a gap about 0.4 eV wider than the given order's.", "A distortion to a lower symmetry strains the crystal by up to 1.0% and shifts atoms by up to 0.04 Å, which is averaged out in the structure that is given.", "The band gap is indirect, from Γ to a point near k = (0.26, 0.26, 0). Both edges of the gap belong to the majority spin. The least direct gap within one spin lies at Γ. Here k is in the reciprocal axes of the conventional cell.", "Spin–orbit coupling changes the gap by at most a third, and on average narrows the direct gaps by under a third of the least one, so the bands are taken not to be inverted by it.", "In r²SCAN+rVV10, a gap as narrow as this crystal's is often half the real one, or less."]}, "run_times": {"relaxation_and_ground_state": ["The learned potential PET-OMat, first guess at the structure, which DFT may not use (8 atoms): 9 s on 4 vCPUs (AMD EPYC).", "r²SCAN+rVV10 single point, 6 runs (8 atoms, spin-polarised): from 51 s (96 k-points, light settings) to 5.5 min (98 k-points, light settings) on 4 vCPUs (Intel Xeon), summing to 13 min.", "r²SCAN+rVV10 single point, 19 runs (spin-polarised): from 23 s (8 atoms, 300 k-points, light settings) to 13 min (16 atoms, 96 k-points, light settings) on 16 vCPUs, summing to 52 min.", "r²SCAN+rVV10 relaxation, 7 runs (spin-polarised): from 76 s (8 atoms, 363 k-points, 3 steps) to 27 min (16 atoms, 30 k-points, 7 steps) on 16 vCPUs (Intel Xeon), summing to 43 min.", "r²SCAN+rVV10 single point, with its SCF unconverged (16 atoms, 96 k-points, spin-polarised, light settings): 5.5 min on 16 vCPUs (Intel Xeon).", "r²SCAN+rVV10 relaxation, with its SCF unconverged (16 atoms, 30 k-points, spin-polarised): 4.3 min on 16 vCPUs (Intel Xeon).", "r²SCAN+rVV10 single point with band energies, 2 runs (8 atoms, 128 k-points, spin-polarised): 71 s (bands at 14 k-points) and 1.7 min (bands at 102 k-points) on 16 vCPUs (Intel Xeon).", "r²SCAN+rVV10 single point with band energies (8 atoms, 48 k-points, bands at 16 k-points, spin-polarised): 3.3 min on 4 vCPUs (Intel Xeon).", "r²SCAN+rVV10+SOC single point with band energies, 2 runs (8 atoms, 48 k-points): 8.7 min (bands at 16 k-points) and 9.3 min (with a search for the band edges over many further k-points) on 16 vCPUs (Intel Xeon).", "Together these used 35 vCPU-hours."]}}